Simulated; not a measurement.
{"formula": "TlSrPO4", "space_group": "P2_1/m", "property": "orbital make-up of the electronic states", "method": {"name": "r²SCAN+rVV10, with Löwdin's projections of the states", "program": "our DFT code", "known_error": "In our tests on 61 crystals, our DFT code and VASP agreed within 0.05 eV on a centre and 1 point on a share nine times in ten, but another choice of orbitals often changes a share by 10 to 60% of itself, and typically moves a centre by 0.1 eV, or by 0.3 for an early metal's d and 0.7 for a metal's p."}, "notes": ["Our DFT code projects the states on free atoms' orbitals, made orthogonal by Löwdin's method, and our own script averages over energy, so counts and shares are approximate.", "A shell's centre is the mean energy of the middle 80% of its filled states, over all its element's atoms, and its marks are the means around their 10% and 90% points. Its count includes its share of the bonds, so a formally empty shell has one too.", "What a shell has below the lowest energy that is counted, as in the 2s bands of N, O and F, is left out, so its count can be short.", "Energies are from the valence-band top, and states are counted down to −12 eV, or −17 for Tl 6s. A shell may have gaps between its marks, so its centre is a mean and needn't be a level. Weight in a distant band can pull a mark far out, and the centre too.", "The shares of the highest filled and the lowest empty state are means over any states that are degenerate with them. Those within 0.3 eV can differ, since a flatter band nearby can outweigh that state.", "The rest of the states lies in shells that aren't named, such as most elements' outer s, or in no orbital, as between the atoms. Most metals' empty p shells aren't projected on, so their neighbours' counts and shares take in part of that weight.", "The empty d shell of Sr is projected on for the shares, and not for the counts.", "The d shell of Sr is wide enough to take in part of the neighbours' states, so its weight in the filled states can be too high.", "These states are calculated without spin–orbit coupling, which would split Tl 6p.", "The remaining notes are on the crystal's structure and ground state.", "The gap in r²SCAN+rVV10 is typically 20 to 30% too narrow, by our tests.", "With spin–orbit coupling a gap in r²SCAN+rVV10 is usually too narrow, so it needn't be nearer the real one than the gap without."], "values": {"filled_shells": {"Tl 6s": {"electrons_per_atom": 1.9, "centre_eV": -2.32, "lower_mark_eV": -4.7, "upper_mark_eV": -0.2}, "Tl 6p": {"electrons_per_atom": 0.5, "centre_eV": -2.28, "lower_mark_eV": -5.0, "upper_mark_eV": -0.4}, "P 3p": {"electrons_per_atom": 1.0, "centre_eV": -4.4, "lower_mark_eV": -4.8, "upper_mark_eV": -3.4}, "O 2p": {"electrons_per_atom": 5.1, "centre_eV": -2.07, "lower_mark_eV": -5.0, "upper_mark_eV": -0.2}}, "shares_within_0.3_eV_of_the_valence_band_top_percent": {"O 2p": 87, "Tl 6s": 9, "Sr 4d": 1, "Tl 6p": 1, "the rest": 2}, "shares_within_0.3_eV_of_the_conduction_band_bottom_percent": {"Tl 6p": 76, "O 2p": 7, "Sr 4d": 6, "Tl 6s": 1, "P 3p": 1, "the rest": 9}, "shares_of_the_highest_filled_state_percent": {"O 2p": 79, "Tl 6s": 16, "Tl 6p": 2, "Sr 4d": 1, "the rest": 2}, "shares_of_the_lowest_empty_state_percent": {"Tl 6p": 80, "O 2p": 7, "Sr 4d": 3, "P 3p": 1, "the rest": 9}}, "structure": {"cell": {"a": 6.137, "b": 5.413, "c": 7.454, "beta": 105.77}, "sites": [["Tl", "2e", 0.25, 0.25, 0.0832], ["Sr", "2e", 0.2484, 0.25, 0.5865], ["P", "2e", 0.7708, 0.25, 0.6625], ["O", "2e", 0.6312, 0.25, 0.8055], ["O", "2e", 0.6118, 0.25, 0.4617], ["O", "4f", 0.0733, 0.5199, 0.3106]], "relaxed_in": "r²SCAN+rVV10", "starting_structure": "a calculated one from the Alexandria database"}, "ground_state": {"method": "r²SCAN+rVV10", "program": "our DFT code", "energy_above_hull_meV_per_atom": 84, "magnetic_order": "none"}, "run_times": {"this_property": ["Our DFT code, r²SCAN+rVV10 single point with density of states, 2 runs (14 atoms, 100 k-points, 800-point k-mesh for the density of states): 41 to 51 s each on 16 vCPUs (Intel Xeon).", "Of these, the runs added for the analysis of the shells (methods run: r²SCAN+rVV10) used 14 vCPU-minutes.", "Of these, the runs added for the analysis of the band edges (methods run: r²SCAN+rVV10) used 11 vCPU-minutes.", "A calculation may also rest on runs that weren't added for it."]}}